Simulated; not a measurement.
{"formula": "Ba2CeThP4", "space_group": "P2/m", "property": "electric field gradients and quadrupole couplings", "method": {"name": "r²SCAN+rVV10", "program": "dft", "known_error": "In our tests on 74 crystals, 83 quadrupole couplings of various elements lay typically 10% from the measured ones, and within 25% four times in five, though small ones can be far off."}, "notes": ["The gradients are for atoms at rest. Vzz is the tensor's principal value of largest size. A coupling is the size of eQVzz/h, for the isotope's tabulated quadrupole moment Q (Stone, IAEA, INDC(NDS)-0833, 2021). A site's number counts its element's sites in the structure's order.", "Spin–orbit coupling is left out, which can move the gradients at and beside Ce and Th. In our tests it moved some heavy elements' by next to nothing, and Bi's in Bi₂Se₃ by over half.", "We haven't compared a gradient at Th with measurement, so the known error doesn't cover it.", "The remaining notes are on the crystal's structure and ground state.", "r²SCAN leaves the 4f electron of trivalent Ce at the Fermi level, which can make an insulator a metal. A partly filled 4f shell has several states in r²SCAN, and a calculation can end in one that is up to 0.1 eV per atom above the lowest."], "caution": "Some of these results are doubtful; see the notes after them.", "structure": {"cell": {"a": 7.441, "b": 4.298, "c": 7.727, "beta": 108.75}, "sites": [["Ba", "1a", 0, 0, 0], ["Ba", "1e", 0.5, 0.5, 0], ["Ce", "1f", 0, 0.5, 0.5], ["Th", "1g", 0.5, 0, 0.5], ["P", "2m", 0.2322, 0, 0.7061], ["P", "2n", 0.2606, 0.5, 0.2906]], "relaxed_in": "r²SCAN+rVV10", "starting_structure": "a calculated one from the Alexandria database"}, "values": {"sites": {"Ba1": {"Vzz_1e21_V_per_m2": -7.8, "asymmetry": 0.13, "Vzz_axis": "at 49° to its shortest bond (to P)", "isotope": "137Ba", "quadrupole_coupling_size_MHz": 44.5, "highest_NQR_line_MHz": 22.3}, "Ba2": {"Vzz_1e21_V_per_m2": -7.58, "asymmetry": 0.12, "Vzz_axis": "at 49° to its shortest bond (to P)", "isotope": "137Ba", "quadrupole_coupling_size_MHz": 43.3, "highest_NQR_line_MHz": 21.7}, "Ce": {"Vzz_1e21_V_per_m2": null}, "Th": {"Vzz_1e21_V_per_m2": 11.3, "asymmetry": 0.03, "isotope": "229Th", "quadrupole_coupling_size_MHz": 849, "highest_NQR_line_MHz": 255}, "P1": {"Vzz_1e21_V_per_m2": -0.9, "asymmetry": 0.95}, "P2": {"Vzz_1e21_V_per_m2": 1.0, "asymmetry": 0.31}}}, "ground_state": {"method": "r²SCAN+rVV10", "program": "dft", "energy_above_hull_meV_per_atom": 20, "magnetic_order": "none"}, "notes_on_the_results": {"notes": ["In 10²¹ V/m², Vzz comes out as +5.79 (asymmetry 0.06) at Ce. That isn't given as a value, since the f shell may be partly filled, and this calculation can't be relied on for which of its orbitals are filled.", "Where the asymmetry is near 1, Vzz's sign and axis say little.", "The remaining notes are on the crystal's structure and ground state.", "At its size, the gap in r²SCAN+rVV10 is typically 20 to 40% too narrow, by our tests, and can be under half the real one.", "Its Ce comes out tetravalent, with no moment, which is doubtful in a compound without N, O, F or Cl: in our tests Ce was trivalent in all 30 such compounds that had a gap and a measured structure, though most of their formulas ask for that. So the real crystal, if it exists, may have moments on Ce, and then a narrower gap or none, whatever the method's usual error."]}, "run_times": {"this_property": ["r²SCAN+rVV10 single point with electric field gradients (8 atoms, 168 k-points): 84 s on 4 vCPUs (Intel Xeon)."]}}